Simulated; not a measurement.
{"formula": "CrNb2O6", "space_group": "P4_2/mnm", "property": "a calculation that gave no result", "of": {"calculation": "the phonons' Boltzmann equation", "settings": {"functional": "r2SCAN+U", "temperature": 300, "grain": 100}}, "method": {"name": "the phonons' Boltzmann equation, for the crystal as relaxed in r²SCAN+U (U = 1 eV on Cr)", "program": "dft"}, "notes": ["The remaining notes are on the crystal's structure and ground state.", "In our tests on oxides, the gap in r²SCAN with a U missed measured ones by 0.5 eV on average, and was about as often too wide as too narrow.", "r²SCAN+U can choose the wrong magnetic order, or give one to a crystal that really has none."], "structure": {"cell": {"a": 4.702, "c": 9.088}, "sites": [["Cr", "2a", 0, 0, 0], ["Nb", "4e", 0, 0, 0.3388], ["O", "4f", 0.2943, 0.2943, 0], ["O", "8j", 0.3014, 0.3014, 0.3341]], "relaxed_in": "r²SCAN+U (U = 1 eV on Cr)", "starting_structure": "a calculated one from the Open Quantum Materials Database"}, "ground_state": {"method": "r²SCAN+U", "program": "dft", "energy_above_hull_meV_per_atom": 4, "magnetic_order": "antiferromagnetic"}, "notes_on_the_results": {"notes": ["The conductivity isn't settled, since in 1 of the first 2 pairs of displaced supercells the electrons settled with other magnetic moments than the crystal's at rest."]}, "run_times": {"this_calculation": ["Drawing of randomly displaced supercells: 3 s on 4 vCPUs (AMD EPYC).", "r²SCAN+U single point, 4 runs (spin-polarised): from 3.4 min (108 atoms, 24 k-points) to 11 min (180 atoms, 18 k-points) on 16 vCPUs (AMD EPYC), summing to 27 min.", "Together these used 7.2 vCPU-hours."]}}